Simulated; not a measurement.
{"material": "amorphous SiO₂/largely crystalline HfO₂ with an oxide layer of Ag, at 10.9×10¹⁴ cations/cm²", "family": "thinner and thicker dipole layers between amorphous silica and largely crystalline hafnia", "design": {"dopant": "Ag", "codopant": null, "share": 50, "cations": 12}, "added_cations_1e14_per_cm2": {"Ag": 10.88}, "method": "Learned potentials made this structure. NEP89 quenched the two films, and PET-MAD relaxed them, and then, with every mass set to 25 u, melted the middle of the stack at 5000 K, held it at 3200 K for 4.5 ps, cooled it to 1400 K in 9 ps and then to 100 K, and relaxed it. r²SCAN at 500 eV (PAW, Γ point, dipole correction) then relaxed it for up to 12 steps, towards 0.12 eV/Å. Atoms tagged 0 stayed where the potentials put them, and those tagged 2 moved as one body. The undoped stacks' and crystalline oxides' values were calculated beforehand in the DFT code, with the same PAW files. A threshold shift is the vacuum step of a blank, which is the same stack with a layer of HfO₂, less this stack's. The blank's layer has as many cations as this one. What HSE06 adds to the blank is taken from a blank with eight. No cell was tested for whether bonds still join the silica to the hafnia.", "check_against_measurements": "At this dose the method failed its check. With La, Al and Y, mean shifts from the blank were 0.37 V off, where predicting no shift gives 0.29, though the three came out in the measured order. From the stack with no layer, which wasn't the check's zero, they were 0.20 V off. The measured values were interpolated or scaled from other doses, and the other elements and quantities are unchecked at this one. No measured shift was compared for Ag.", "limits": "There is no silicon channel, gate metal or fixed charge, and the layer was put at the interface by hand. The potentials have no explicit long-range electrostatics. PET-MAD's energies favour large dipoles more than r²SCAN's do, so it probably exaggerates differences between layers. The slab's free faces can set its gap. The melt's height is fixed by an assumed volume for each oxide, which the added thickness mostly repeats.", "note": "This is one small glass. Its step scatters from glass to glass by 0.6 to 1.2 V, depending on the layer, so only the mean of many is a prediction. A state's shares are as the DFT code divides it among the atoms, and another division would give other shares.", "zero_of_the_shifts": "The blank only adds HfO₂ to HfO₂, which should shift nothing, yet its vacuum step lies 0.41 ± 0.05 V from that of the stack with no layer, for an unknown cause. So the zero of these shifts is unsure by about that much, and those from the blank were mostly more negative than the measured ones.", "threshold_shift_of_all_cells_V": {"mean": -1.134, "standard_error": 0.082, "cells": 111, "mean_from_the_stack_with_no_layer": -0.73}, "r2SCAN": {"vacuum_step_hafnia_less_silica_eV": -0.288, "slab_gap_eV": 0.533, "highest_filled_state_shares": {"O": 0.49, "Si": 0.01, "Hf": 0.02, "Ag": 0.48}, "lowest_empty_state_shares": {"O": 0.38, "Si": 0.01, "Hf": 0.02, "Ag": 0.59}, "threshold_shift_V": -0.963, "largest_force_left_eV_per_angstrom": 0.109, "dopants": {"Ag": {"effective_coordination_number": 2.22, "oxygen_bond_angstrom": 2.224, "share_of_its_oxygens_on_Si": 0.5, "share_of_its_oxygens_on_Hf": 0.56}}, "Si_O_Si_bridges": 44, "oxygens_on_one_Si": 8, "O_O_bonds": 0}, "structure_from_the_learned_potentials": {"cell_angstrom": [10.5, 10.5, 30.0], "elements": "O O O O Si O O Si Si Si O O Si O O O O Si Si O O O O O Si Si O Si O O O O O Si Si Si O Si Si Si Si O O O O O O Si O O O O O O O O O O Si Si Si O O Si O O Si O O O Si O O O Hf O O Hf O O O Hf O O Hf O Hf Hf O O O O Hf Hf Hf O O O Hf Hf O O O O O O O Hf Hf Hf Hf O O Hf Hf O O O O Hf O O Hf Hf O Hf O Hf O O O Hf O O O O O O Hf O O O O O O Ag O Ag Ag Ag O Ag Ag Ag Ag Ag O Ag Ag Ag O O", "tags": "010010111110011101101110100110101000000001110010011010100001000001101110212112121222212221121112211222222211111112221111121121121212121222221211111111111111111111", "positions_angstrom": [[6.782, 2.084, 7.681], [9.449, 8.336, 10.826], [2.41, 1.189, 8.478], [6.141, 0.869, 5.441], [1.22, 6.174, 12.387], [6.708, 7.78, 6.71], [5.29, 7.334, 12.469], [10.458, 2.023, 11.158], [10.197, 5.014, 9.971], [6.503, 8.322, 11.998], [4.286, 4.777, 12.456], [4.824, 8.987, 5.562], [7.979, 6.825, 7.128], [5.057, 2.013, 12.226], [4.493, 6.129, 10.226], [0.853, 5.725, 10.862], [10.348, 5.186, 8.363], [2.387, 0.458, 9.94], [8.421, 7.352, 10.036], [9.706, 1.882, 8.084], [1.427, 1.367, 10.875], [7.863, 8.194, 12.897], [8.805, 5.797, 10.373], [5.014, 4.557, 7.878], [5.213, 0.647, 11.291], [10.426, 5.354, 6.748], [1.465, 5.712, 6.296], [0.435, 4.69, 17.066], [2.032, 9.412, 9.57], [2.702, 5.34, 8.574], [10.226, 3.449, 10.368], [10.083, 3.88, 6.191], [10.114, 2.272, 12.705], [9.359, 0.531, 8.918], [7.016, 2.098, 6.068], [4.957, 0.007, 6.17], [5.346, 5.989, 5.62], [6.513, 0.741, 8.538], [1.21, 9.049, 8.202], [5.143, 7.518, 6.229], [9.977, 2.309, 6.537], [6.927, 7.824, 10.505], [5.61, 0.75, 16.962], [1.245, 5.105, 13.548], [9.336, 6.486, 6.252], [7.905, 10.429, 8.557], [3.761, 0.28, 10.754], [2.366, 6.455, 7.447], [0.948, 1.643, 6.202], [5.922, 9.879, 12.043], [6.119, 1.11, 10.044], [7.331, 5.355, 7.317], [10.494, 7.221, 12.912], [8.602, 1.874, 5.728], [4.29, 3.582, 10.165], [1.222, 7.476, 7.992], [6.362, 3.542, 5.668], [3.753, 7.246, 7.093], [2.174, 0.802, 6.882], [4.177, 6.336, 11.818], [5.979, 4.816, 6.598], [10.334, 9.829, 8.477], [5.356, 10.391, 7.767], [4.13, 4.898, 9.195], [1.809, 9.721, 6.854], [2.704, 6.886, 12.18], [5.135, 3.577, 11.584], [3.577, 0.885, 6.062], [9.416, 0.962, 10.463], [6.623, 4.076, 11.638], [9.474, 8.478, 12.463], [8.545, 7.534, 8.448], [7.605, 5.595, 22.732], [9.282, 1.821, 20.839], [2.354, 6.714, 23.029], [2.466, 6.953, 20.854], [0.114, 4.135, 18.583], [9.356, 1.462, 23.03], [3.599, 2.545, 15.973], [7.603, 8.121, 22.54], [4.525, 4.317, 18.57], [4.104, 4.13, 24.129], [4.095, 2.874, 22.546], [5.854, 8.087, 24.492], [2.353, 1.465, 23.03], [9.322, 6.965, 20.888], [5.856, 6.713, 23.024], [4.103, 9.379, 24.127], [2.356, 5.28, 24.559], [3.999, 1.764, 18.895], [6.408, 3.649, 15.948], [0.601, 8.12, 22.543], [7.704, 8.484, 20.394], [2.376, 0.349, 19.366], [4.128, 3.096, 20.426], [5.857, 5.278, 24.552], [0.602, 2.871, 22.548], [2.35, 4.196, 20.238], [5.808, 0.396, 19.15], [5.855, 1.463, 23.029], [9.355, 2.835, 24.5], [2.351, 8.087, 24.498], [5.854, 0.027, 24.555], [2.355, 0.029, 24.556], [4.103, 0.348, 22.736], [7.603, 2.871, 22.544], [5.819, 6.958, 20.923], [9.258, 5.746, 19.215], [7.573, 3.094, 20.381], [0.486, 3.003, 20.358], [4.13, 8.324, 20.435], [4.2, 6.898, 18.892], [6.795, 2.189, 18.693], [0.604, 9.376, 24.127], [7.605, 9.375, 24.125], [9.355, 0.026, 24.557], [5.836, 4.27, 20.77], [1.125, 9.4, 18.609], [5.797, 1.669, 20.902], [5.143, 2.771, 17.218], [9.489, 9.407, 20.522], [7.605, 0.346, 22.738], [2.496, 5.783, 19.02], [5.948, 5.724, 19.335], [9.353, 8.084, 24.495], [0.66, 8.306, 20.39], [0.832, 1.625, 18.861], [7.606, 4.129, 24.125], [2.356, 1.745, 20.931], [9.353, 5.278, 24.554], [7.491, 9.859, 18.759], [0.605, 4.127, 24.132], [9.354, 4.295, 20.669], [5.853, 2.838, 24.497], [4.056, 9.725, 18.852], [0.605, 0.344, 22.737], [0.606, 5.593, 22.738], [2.353, 2.838, 24.502], [9.356, 6.712, 23.025], [4.096, 8.123, 22.542], [2.37, 9.496, 20.838], [4.103, 5.597, 22.737], [7.578, 4.57, 18.888], [0.664, 6.722, 19.092], [7.578, 7.056, 18.949], [2.391, 3.785, 14.747], [5.867, 9.454, 20.654], [0.03, 1.532, 16.694], [3.379, 0.388, 16.447], [8.533, 3.386, 15.701], [1.948, 5.266, 17.135], [9.366, 0.493, 18.924], [7.813, 0.438, 16.56], [10.246, 9.341, 16.83], [9.366, 0.866, 14.348], [5.162, 4.419, 14.436], [9.735, 5.818, 16.974], [8.267, 3.222, 12.474], [10.176, 6.509, 14.992], [6.592, 1.808, 14.31], [0.223, 3.573, 15.908], [10.026, 9.782, 13.114]]}, "structure_after_r2SCAN": {"cell_angstrom": [10.5, 10.5, 30.0], "elements": "O O O O Si O O Si Si Si O O Si O O O O Si Si O O O O O Si Si O Si O O O O O Si Si Si O Si Si Si Si O O O O O O Si O O O O O O O O O O Si Si Si O O Si O O Si O O O Si O O O Hf O O Hf O O O Hf O O Hf O Hf Hf O O O O Hf Hf Hf O O O Hf Hf O O O O O O O Hf Hf Hf Hf O O Hf Hf O O O O Hf O O Hf Hf O Hf O Hf O O O Hf O O O O O O Hf O O O O O O Ag O Ag Ag Ag O Ag Ag Ag Ag Ag O Ag Ag Ag O O", "tags": "010010111110011101101110100110101000000001110010011010100001000001101110212112121222212221121112211222222211111112221111121121121212121222221211111111111111111111", "positions_angstrom": [[6.782, 2.084, 7.681], [9.429, 8.344, 10.881], [2.41, 1.189, 8.478], [6.141, 0.869, 5.441], [1.219, 6.088, 12.343], [6.708, 7.78, 6.71], [5.259, 7.332, 12.46], [10.479, 2.035, 11.126], [10.19, 5.014, 9.957], [6.481, 8.3, 11.987], [4.307, 4.76, 12.42], [4.824, 8.987, 5.562], [7.979, 6.825, 7.128], [5.0, 1.998, 12.188], [4.493, 6.132, 10.219], [0.872, 5.732, 10.798], [10.348, 5.186, 8.363], [2.393, 0.447, 9.93], [8.426, 7.36, 10.041], [9.706, 1.882, 8.084], [1.445, 1.363, 10.865], [7.82, 8.121, 12.909], [8.81, 5.805, 10.378], [5.014, 4.557, 7.878], [5.205, 0.629, 11.272], [10.426, 5.354, 6.748], [1.465, 5.712, 6.296], [0.23, 4.176, 16.712], [2.033, 9.403, 9.566], [2.702, 5.34, 8.574], [10.237, 3.451, 10.338], [10.083, 3.88, 6.191], [10.16, 2.274, 12.672], [9.359, 0.531, 8.918], [7.016, 2.098, 6.068], [4.957, 0.007, 6.17], [5.346, 5.989, 5.62], [6.513, 0.741, 8.538], [1.21, 9.049, 8.202], [5.143, 7.518, 6.229], [9.977, 2.309, 6.537], [6.923, 7.821, 10.496], [5.368, 0.241, 16.581], [1.21, 4.952, 13.431], [9.336, 6.486, 6.252], [7.905, 10.429, 8.557], [3.768, 0.233, 10.732], [2.366, 6.455, 7.447], [0.948, 1.643, 6.202], [5.925, 9.871, 12.041], [6.122, 1.105, 10.045], [7.331, 5.355, 7.317], [10.473, 7.105, 12.889], [8.602, 1.874, 5.728], [4.251, 3.569, 10.144], [1.222, 7.476, 7.992], [6.362, 3.542, 5.668], [3.753, 7.246, 7.093], [2.174, 0.802, 6.882], [4.169, 6.311, 11.812], [5.979, 4.816, 6.598], [10.334, 9.829, 8.477], [5.356, 10.391, 7.767], [4.13, 4.898, 9.195], [1.809, 9.721, 6.854], [2.692, 6.835, 12.207], [5.12, 3.558, 11.546], [3.577, 0.885, 6.062], [9.431, 0.956, 10.465], [6.622, 4.0, 11.529], [9.442, 8.374, 12.529], [8.545, 7.534, 8.448], [7.384, 5.085, 22.348], [9.042, 1.302, 20.428], [2.132, 6.204, 22.645], [2.257, 6.438, 20.453], [-0.111, 3.579, 18.195], [9.134, 0.953, 22.646], [3.408, 2.065, 15.579], [7.382, 7.612, 22.156], [4.267, 3.817, 18.206], [3.882, 3.621, 23.745], [3.874, 2.364, 22.162], [5.632, 7.577, 24.108], [2.132, 0.956, 22.646], [9.107, 6.468, 20.501], [5.634, 6.203, 22.64], [3.882, 8.87, 23.743], [2.135, 4.77, 24.175], [3.779, 1.254, 18.512], [6.206, 3.264, 15.746], [0.379, 7.611, 22.159], [7.508, 7.974, 20.034], [2.176, -0.18, 19.004], [3.896, 2.586, 20.071], [5.636, 4.769, 24.168], [0.38, 2.362, 22.164], [2.117, 3.68, 19.857], [5.589, -0.118, 18.77], [5.633, 0.954, 22.645], [9.133, 2.326, 24.116], [2.13, 7.578, 24.114], [5.632, -0.482, 24.171], [2.134, -0.48, 24.172], [3.882, -0.161, 22.352], [7.382, 2.361, 22.16], [5.601, 6.449, 20.534], [9.038, 5.233, 18.86], [7.347, 2.58, 20.007], [0.246, 2.483, 20.004], [3.927, 7.808, 20.058], [3.996, 6.392, 18.506], [6.564, 1.684, 18.297], [0.382, 8.866, 23.743], [7.383, 8.866, 23.741], [9.133, -0.484, 24.173], [5.606, 3.761, 20.381], [0.947, 8.854, 18.219], [5.572, 1.157, 20.504], [4.881, 2.255, 16.9], [9.294, 8.909, 20.139], [7.383, -0.164, 22.354], [2.3, 5.267, 18.663], [5.73, 5.217, 18.962], [9.132, 7.575, 24.111], [0.445, 7.774, 20.015], [0.556, 1.039, 18.528], [7.384, 3.62, 23.741], [2.144, 1.238, 20.533], [9.132, 4.769, 24.17], [7.335, 9.396, 18.396], [0.383, 3.618, 23.748], [9.147, 3.79, 20.303], [5.632, 2.329, 24.113], [3.85, 9.212, 18.482], [0.383, -0.165, 22.353], [0.385, 5.084, 22.354], [2.131, 2.328, 24.118], [9.135, 6.202, 22.641], [3.874, 7.614, 22.158], [2.15, 8.976, 20.459], [3.882, 5.087, 22.353], [7.37, 4.059, 18.52], [0.445, 6.186, 18.711], [7.366, 6.555, 18.578], [2.218, 3.392, 14.434], [5.669, 8.938, 20.248], [-0.014, 1.041, 16.354], [3.13, -0.148, 15.998], [8.302, 3.086, 15.617], [1.723, 4.783, 16.755], [9.168, -0.063, 18.481], [7.617, 0.058, 16.223], [10.201, 8.762, 16.418], [9.067, 0.86, 14.029], [4.799, 4.318, 14.535], [9.49, 5.276, 16.613], [8.25, 3.189, 12.47], [10.052, 6.302, 14.872], [6.362, 1.588, 14.128], [-0.012, 3.087, 15.522], [9.987, 9.584, 13.369]]}, "run_times": ["melt and quench of 2 cells with the learned potential PET-MAD, 64 runs (162 atoms): 2,714 to 6,648 s each on 4 vCPUs (AMD EPYC, Intel Xeon).", "r²SCAN relaxation, 126 runs (162 atoms): 126 to 1,139 s each on 16 vCPUs (AMD EPYC, Intel Xeon).", "HSE06 single point, 3 runs (162 atoms): 479 to 527 s each on 16 vCPUs (AMD EPYC)."]}